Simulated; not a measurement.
{"series": "Crystals of Ga with 3 ligands bound by 1 C", "what_changes": "the ligands, or the crystal's form", "about": "These values are gathered from the members' own records, and the series may have further members that aren't given here. A pair of members is compared in the methods that have both. The methods disagree on it if two put it in opposite orders, each by more than any stated margin, and it's otherwise too close to tell if one is within that margin. Signs are counted likewise. A percentage is null where the mean size is within the margin. Agreement between methods doesn't show that they're right.", "quantities": [{"quantity": "the static energy of sublimation, in kJ/mol", "methods_and_checks": ["Plane-wave PAW DFT in VASP 6.6.1, at 520 eV, without spin–orbit coupling. rev-vdW-DF2 relaxed the crystal, with its cell and in its starting symmetry unless a mode at Γ proved clearly unstable, and the free molecule. r²SCAN-D4, r²SCAN+rVV10 and, in all but the dearest crystals, PBE0-D4 are single points on those structures. The compound is taken to stay this crystal and to evaporate whole: melting, other crystal forms, the loss of a ligand and decomposition weren't calculated, so a value doesn't show that it can be sublimed. In a check against measurements, rev-vdW-DF2 met our marks for enthalpies and temperatures, but missed our mark for changes between like compounds. They're mostly halides, carbonyls, cyclopentadienyls and β-diketonates, with no amide or alkoxide. Some vibrations, single points and gases' shapes were redone after its first scores. On 69 measured crystals the enthalpy's mean error was 13% in rev-vdW-DF2, 13% in r²SCAN-D4, 19% in r²SCAN+rVV10 and 11% in PBE0-D4, with biases of +8%, +3%, +17% and +3%. Part of that is the measurements', as two of one compound differ by 13% on average, in the 39 that have several. In rev-vdW-DF2 the change between 92 like pairs was off by 14 kJ/mol (81% of its mean size), with the right sign in 40 of the 53 changes of 10 kJ/mol or more. On 29, the kelvins at which a measured pressure is reached were off by 8%, 12%, 8% and 12%, in that order of methods, and the pressures by a mean 1.0, 1.6, 1.0 and 1.7 powers of ten. For the 16 metal-organics, hypothetical packings included, log10 of the calculated pressure over the measured one averaged +1.2, +1.9, +0.1 and +2.4, and 9 M(acac)3's entropies of sublimation were 12 to 20% too high, which r²SCAN+rVV10's high enthalpies offset. Hypothetical packings were off by 24% in 25 enthalpies and 15% in 6 temperatures, in rev-vdW-DF2. The worst temperature, ZrBr4's, was off by -44%."], "members": [{"member": "Ga(Me)3 (Me is [CH3-]) in C2/c, COD 4061999", "note": "Free Ga(Me)3 has 1 mode under 15 cm⁻¹ in size. Unless it's only a group's turning, such a mode swings too far in the harmonic model, and each may overstate the pressure two to four times.", "rev-vdW-DF2": 53.1, "r²SCAN-D4": 58.5, "r²SCAN+rVV10": 61.1, "PBE0-D4": 58.3}, {"member": "Ga(tBu)3 (tBu is C[C-](C)C) in P2_1/c, hypothetical, packed as its analogue in COD 4061713", "rev-vdW-DF2": 87.5, "r²SCAN-D4": 82.7, "r²SCAN+rVV10": 94.0, "PBE0-D4": 75.2}, {"member": "Ga(CH2SiMe3)3 (CH2SiMe3 is C[Si](C)(C)[CH2-]) in P-1, hypothetical, packed as its analogue in COD 4072063", "rev-vdW-DF2": 109.2, "r²SCAN-D4": 96.6, "r²SCAN+rVV10": 107.8, "PBE0-D4": 98.4}], "agreement": {"margin": 2.0, "all methods": {"on_each_member's_sign": {"agree": 3, "disagree": 0}, "on_each_pair's_order": {"agree": 3, "disagree": 0}}, "r²SCAN-D4 against rev-vdW-DF2": {"on_each_member's_sign": {"agree": 3, "disagree": 0}, "on_each_pair's_order": {"agree": 3, "disagree": 0}, "mean_difference": -4.0, "mean_absolute_difference_as_percent_of_the_mean_size": 9.1, "mean_absolute_difference_in_changes_between_members_as_percent_of_their_mean_size": 32.1}, "r²SCAN+rVV10 against rev-vdW-DF2": {"on_each_member's_sign": {"agree": 3, "disagree": 0}, "on_each_pair's_order": {"agree": 3, "disagree": 0}, "mean_difference": 4.37, "mean_absolute_difference_as_percent_of_the_mean_size": 6.4, "mean_absolute_difference_in_changes_between_members_as_percent_of_their_mean_size": 16.8}, "PBE0-D4 against rev-vdW-DF2": {"on_each_member's_sign": {"agree": 3, "disagree": 0}, "on_each_pair's_order": {"agree": 3, "disagree": 0}, "mean_difference": -5.97, "mean_absolute_difference_as_percent_of_the_mean_size": 11.3, "mean_absolute_difference_in_changes_between_members_as_percent_of_their_mean_size": 31.2}}}, {"quantity": "the temperature at which the crystal's vapour pressure is 133 Pa, in K", "methods_and_checks": ["Plane-wave PAW DFT in VASP 6.6.1, at 520 eV, without spin–orbit coupling. rev-vdW-DF2 relaxed the crystal, with its cell and in its starting symmetry unless a mode at Γ proved clearly unstable, and the free molecule. r²SCAN-D4, r²SCAN+rVV10 and, in all but the dearest crystals, PBE0-D4 are single points on those structures. The compound is taken to stay this crystal and to evaporate whole: melting, other crystal forms, the loss of a ligand and decomposition weren't calculated, so a value doesn't show that it can be sublimed. Every method shares rev-vdW-DF2's harmonic vibrations. The crystal has no thermal expansion or disorder, which overstates the entropy of sublimation and the pressure. The gas is ideal, with one conformer and any mirror image. Above its melting point the real pressure is the liquid's, which is lower. In a check against measurements, rev-vdW-DF2 met our marks for enthalpies and temperatures, but missed our mark for changes between like compounds. They're mostly halides, carbonyls, cyclopentadienyls and β-diketonates, with no amide or alkoxide. Some vibrations, single points and gases' shapes were redone after its first scores. On 69 measured crystals the enthalpy's mean error was 13% in rev-vdW-DF2, 13% in r²SCAN-D4, 19% in r²SCAN+rVV10 and 11% in PBE0-D4, with biases of +8%, +3%, +17% and +3%. Part of that is the measurements', as two of one compound differ by 13% on average, in the 39 that have several. In rev-vdW-DF2 the change between 92 like pairs was off by 14 kJ/mol (81% of its mean size), with the right sign in 40 of the 53 changes of 10 kJ/mol or more. On 29, the kelvins at which a measured pressure is reached were off by 8%, 12%, 8% and 12%, in that order of methods, and the pressures by a mean 1.0, 1.6, 1.0 and 1.7 powers of ten. For the 16 metal-organics, hypothetical packings included, log10 of the calculated pressure over the measured one averaged +1.2, +1.9, +0.1 and +2.4, and 9 M(acac)3's entropies of sublimation were 12 to 20% too high, which r²SCAN+rVV10's high enthalpies offset. Hypothetical packings were off by 24% in 25 enthalpies and 15% in 6 temperatures, in rev-vdW-DF2. The worst temperature, ZrBr4's, was off by -44%."], "members": [{"member": "Ga(Me)3 (Me is [CH3-]) in C2/c, COD 4061999", "note": "Free Ga(Me)3 has 1 mode under 15 cm⁻¹ in size. Unless it's only a group's turning, such a mode swings too far in the harmonic model, and each may overstate the pressure two to four times.", "rev-vdW-DF2": 202.0, "r²SCAN-D4": 225.0, "r²SCAN+rVV10": 237.0, "PBE0-D4": 225.0}, {"member": "Ga(CH2SiMe3)3 (CH2SiMe3 is C[Si](C)(C)[CH2-]) in P-1, hypothetical, packed as its analogue in COD 4072063", "rev-vdW-DF2": 313.0, "r²SCAN-D4": 275.0, "r²SCAN+rVV10": 308.0, "PBE0-D4": 280.0}], "agreement": {"margin": 5.0, "all methods": {"on_each_member's_sign": {"agree": 2, "disagree": 0}, "on_each_pair's_order": {"agree": 1, "disagree": 0}}, "r²SCAN-D4 against rev-vdW-DF2": {"on_each_member's_sign": {"agree": 2, "disagree": 0}, "on_each_pair's_order": {"agree": 1, "disagree": 0}, "mean_difference": -7.5, "mean_absolute_difference_as_percent_of_the_mean_size": 11.8, "mean_absolute_difference_in_changes_between_members_as_percent_of_their_mean_size": 55.0}, "r²SCAN+rVV10 against rev-vdW-DF2": {"on_each_member's_sign": {"agree": 2, "disagree": 0}, "on_each_pair's_order": {"agree": 1, "disagree": 0}, "mean_difference": 15.0, "mean_absolute_difference_as_percent_of_the_mean_size": 7.8, "mean_absolute_difference_in_changes_between_members_as_percent_of_their_mean_size": 36.0}, "PBE0-D4 against rev-vdW-DF2": {"on_each_member's_sign": {"agree": 2, "disagree": 0}, "on_each_pair's_order": {"agree": 1, "disagree": 0}, "mean_difference": -5.0, "mean_absolute_difference_as_percent_of_the_mean_size": 10.9, "mean_absolute_difference_in_changes_between_members_as_percent_of_their_mean_size": 50.5}}}]}